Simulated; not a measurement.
{"formula": "TiCuGeSi", "space_group": "P4/nmm", "property": "plasma frequency and Fermi velocity", "method": {"name": "r²SCAN", "program": "The DFT code and BoltzTraP2 26.3.1", "known_error": "In our tests on 28 metals, its plasma frequencies missed the measured ones by 13% in the median and were mostly too high, most of all in the magnets Fe and FeSn, at 1.7 and 2.6 times the measured."}, "notes": ["BoltzTraP2 interpolated the bands from 420 irreducible k-points. The sums over the Fermi surface are at 300 K, without spin–orbit coupling. The plasma frequency is Drude's, unscreened. All electrons are taken to have one mean free path λ, which isn't calculated. Correlations that make electrons heavier are left out."], "structure": {"origin_choice": 2, "cell": {"a": 3.606, "c": 8.729}, "sites": [["Ti", "2c", 0.25, 0.25, 0.2738], ["Cu", "2a", 0.75, 0.25, 0], ["Ge", "2c", 0.25, 0.25, 0.808], ["Si", "2b", 0.75, 0.25, 0.5]], "relaxed_in": "r²SCAN", "starting_structure": "a calculated one from the Open Quantum Materials Database"}, "values": {"plasma_frequency_eV": 3.88, "rms_fermi_velocity_1e5_m_per_s": 4.15, "resistivity_times_mean_free_path_1e-16_ohm_m2": 14.5, "lowest_plasma_frequency_eV": 3.32, "highest_plasma_frequency_eV": 4.14, "resistivity_times_mean_free_path_along_best_axis_1e-16_ohm_m2": 13.1, "resistivity_times_mean_free_path_along_worst_axis_1e-16_ohm_m2": 18.3}, "ground_state": {"method": "r²SCAN", "program": "dft", "energy_above_hull_meV_per_atom": 41, "magnetic_order": "none"}, "notes_on_the_results": {"notes": ["The plasma frequency is 4.14 eV in the ab plane and 3.32 along c, with a root mean square of 3.88. On their own k-mesh, these sums have 0.48 states per eV and atom at the Fermi level.", "The resistivity times λ is 13.1 × 10⁻¹⁶ Ω m² in the ab plane and 18.3 along c, with a harmonic mean of 14.5."]}, "run_times": {"this_property": ["r²SCAN single point with band energies, 2 runs (8 atoms, 384 k-points): 11 s (bands at 75 k-points) and 14 s (bands at 168 k-points) on 4 vCPUs (AMD EPYC).", "r²SCAN single point with band energies, 3 runs (8 atoms, 384 k-points): from 9 s to 11 s (both of those: bands at 320 k-points) on 16 vCPUs (AMD EPYC), summing to 29 s.", "BoltzTraP2, band interpolation and Boltzmann transport, 3 runs (8 atoms, 4 bands): from 4 s (75 irreducible k-points) to 4 s (420 irreducible k-points) on 4 vCPUs (AMD EPYC), summing to 12 s.", "Together these used 10 vCPU-minutes."]}}